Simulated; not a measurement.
{"formula": "Er3CoGaS7", "space_group": "P6_3", "property": "Bader charges", "method": {"name": "r²SCAN, with Bader's analysis of the density", "program": "our DFT code", "known_error": "In our tests on ten compounds of lanthanides with 4f in the core, our DFT code's charge on the lanthanide was 0.03 to 0.08 e higher than VASP's, and no other element's differed by more."}, "notes": ["Sites are numbered by element in the order of the structure's list, and are given only where an element's atoms differ by 0.05 e or more.", "A Bader charge is not an oxidation state: in a salt it's usually smaller, and in an alloy it also counts how the atoms share the space.", "Our own script averages the atoms' charges, and gives any maximum of the density on a bond between two like atoms of a non-metal or metalloid to those atoms.", "The remaining notes are on the crystal's structure and ground state.", "Er is calculated as trivalent, with its 4f electrons held in the core, so their moment and levels are left out. Its PAW file is pslibrary's, regenerated with an added f projector that was set by agreement with VASP.", "r²SCAN can choose the wrong magnetic order, or give one to a crystal that really has none."], "caution": "The crystal's structure or ground state is in some doubt; see the notes after the results.", "structure": {"cell": {"a": 9.509, "c": 6.121}, "sites": [["Er", "6c", 0.1554, 0.3774, 0], ["Co", "2a", 0, 0, 0.33], ["Ga", "2b", "1/3", "2/3", 0.4274], ["S", "2b", "1/3", "2/3", 0.7937], ["S", "6c", 0.0876, 0.5679, 0.2667], ["S", "6c", 0.1043, 0.2372, 0.5948]], "relaxed_in": "r²SCAN", "starting_structure": "a calculated one from the Materials Project"}, "values": {"mean_charges_e": {"Er": 2.0, "Co": 0.94, "Ga": 1.33, "S": -1.18}, "charges_of_unlike_sites_e": {"S1": -1.17, "S2": -1.15, "S3": -1.21}, "mean_basin_volumes_Å3": {"Er": 14.8, "Co": 10.4, "Ga": 11.3, "S": 24.8}}, "ground_state": {"method": "r²SCAN", "program": "our DFT code", "energy_above_hull_meV_per_atom": 37, "magnetic_order_without_4f_moments": "antiferromagnetic", "kind_of_order_is_decided_in_this_method": false}, "notes_on_the_results": {"notes": ["The remaining notes are on the crystal's structure and ground state.", "The magnetic order is undecided, since the states that were compared may fill their orbitals differently.", "In its magnetic order, a distortion shifts atoms by up to 0.03 Å, which is averaged out in the structure that is given.", "Without a U, the gap in r²SCAN of a compound with moments on an open d shell can be several times too narrow."]}, "run_times": {"this_property": ["Our DFT code, r²SCAN single point with Bader charges, with its SCF unconverged (96 atoms, 24 k-points, spin-polarised): 1.8 h on 16 vCPUs (AMD EPYC).", "Our DFT code, r²SCAN single point with Bader charges (96 atoms, 24 k-points, spin-polarised): 43 min on 32 vCPUs (AMD EPYC).", "Together these used 52 vCPU-hours."]}}